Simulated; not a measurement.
{"formula": "Fe5Ga2Si", "space_group": "I4/mmm", "property": "altermagnetism and spin splitting", "method": {"name": "r²SCAN", "program": "dft", "known_error": "Its classing of a given order agreed with a second analysis for all 137 antiferromagnets in our tests, so it is as sure as the calculated order and structure."}, "notes": ["These values belong to the calculated collinear order, which may well not be the real one, and another order would have others.", "The remaining notes are on the crystal's structure and ground state.", "r²SCAN puts the magnetic metals Cr, Fe and Co too low in energy beside many of their compounds, so one that has been made can seem unstable, most of all where that element is among its competing phases.", "r²SCAN can give a metal moments that are too large, or that the real one lacks, and can choose the wrong order."], "caution": "The crystal's structure or ground state is in some doubt; see the notes after the results.", "structure": {"cell": {"a": 3.634, "c": 14.821}, "sites": [["Fe", "2a", 0, 0, 0], ["Fe", "8g", 0, 0.5, 0.1213], ["Ga", "4e", 0, 0, 0.2464], ["Si", "2b", 0, 0, 0.5]], "relaxed_in": "r²SCAN", "starting_structure": "a calculated one from the Alexandria database"}, "values": {"is_altermagnet": false, "largest_spin_moment_within_a_sphere_μB": 2.62}, "ground_state": {"method": "r²SCAN", "program": "dft", "energy_above_hull_meV_per_atom": 46, "magnetic_order": "antiferromagnetic"}, "notes_on_the_results": {"notes": ["In the calculated order, spins are parallel out to 3.63 Å, and opposed in all of the Fe2–Fe2 pairs at 3.81 Å and in none at 4.42 Å. An element's sites are numbered as they come in the structure. The real crystal's pattern can be another.", "It isn't an altermagnet, since a translation takes one spin's atoms to the other's, which makes the two spins' bands the same at every k-point. None of the orders that were searched is one.", "The remaining notes are on the crystal's structure and ground state.", "The crystal's relaxation moved far from the starting structure."]}}